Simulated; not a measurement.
{"formula": "ZrSnS3", "space_group": "Pnma", "property": "point defect", "of": {"defect": "Sn on Zr's site"}, "method": {"name": "r²SCAN+rVV10 supercell at one k-point, searched from several starting structures in PBEsol, corrected for its size, and set against HSE06's band edges", "program": "VASP 6.6.1, with our DFT code for the band edges and the permittivity, and pydefect 0.10.1 for the correction"}, "notes": ["Charges from +2 to −2 were calculated, in a supercell of 60 atoms whose images lie 10.0 Å apart. There, at one mean-value k-point, away from Γ, VASP relaxed 18 defect structures with PBEsol, and then, with r²SCAN+rVV10, the best at each charge that the defect held. A relaxation stops, often at its first step in the second functional, once it is predicted to gain under 4 meV more in the first or 8 meV in the second, and that gain is counted. One that runs out of steps may have up to 50 meV left. The size correction (after Kumagai and Oba) uses a static permittivity of 16 to 31 by axis.", "The remaining notes are on the crystal's structure and ground state.", "The gap in r²SCAN+rVV10 is typically 20 to 30% too narrow, by our tests."], "caution": "Some of these results are doubtful; see the notes after them.", "structure": {"cell": {"a": 9.303, "b": 3.728, "c": 13.83}, "sites": [["Zr", "4c", 0.1622, 0.25, 0.0484], ["Sn", "4c", 0.0445, 0.25, 0.6715], ["S", "4c", 0.0113, 0.25, 0.8921], ["S", "4c", 0.1702, 0.25, 0.4928], ["S", "4c", 0.2719, 0.25, 0.2167]], "relaxed_in": "r²SCAN+rVV10", "starting_structure": "a measured one from the Crystallography Open Database"}, "values": {"host_band_gap_eV": 1.52, "stable_charges": [0, -1, -2], "transition_levels": [{"charges": "0/-1", "above_valence_band_eV": 1.24, "below_conduction_band_eV": 0.29}, {"charges": "-1/-2", "above_valence_band_eV": 1.32, "below_conduction_band_eV": 0.21}], "formation_energy_with_fermi_level_at_valence_band_top_eV": {"+2": 1.2, "0": 0.33, "-1": 1.56, "-2": 2.88}, "formation_energy_with_fermi_level_in_mid_gap_eV": 0.33, "growth_for_these_energies": {"favours_the_defect": "most", "chemical_potentials_from_elements_at_0_K_eV": {"Sn": -0.52, "Zr": -4.41}, "in_equilibrium_with": ["solid Sn₂S₃ from the Materials Project"]}, "opposite_growth": {"chemical_potentials_from_elements_at_0_K_eV": {"Sn": 0.0, "Zr": -3.15}, "in_equilibrium_with": ["elemental Sn", "solid ZrS₂ from the Materials Project"], "adds_to_formation_energy_eV": 0.74}, "unpaired_electrons": {"0": 0, "-1": 1, "-2": 0}, "capture_of_a_carrier": {"charge_before": -1, "captures": "hole", "zero_phonon_line_eV": 1.24, "relaxation_energy_eV": 0.36, "mean_phonon_energy_meV": 28, "huang_rhys_factor": 13.0, "classical_barrier_to_nonradiative_capture_eV": 0.52, "emission_peak_if_radiative_eV": 0.87, "emission_width_at_300_K_eV": 0.34}}, "ground_state": {"method": "r²SCAN+rVV10", "program": "our DFT code", "energy_above_hull_meV_per_atom": 0, "magnetic_order": "none"}, "notes_on_the_results": {"notes": ["Aligned by the mean electrostatic potential, HSE06's valence-band top lies 0.20 eV below r²SCAN+rVV10's, and its conduction-band bottom 0.20 eV above r²SCAN+rVV10's, whose gap is 1.13 eV with the supercell's settings. These values leave out spin–orbit coupling, which hardly changes the ground state's gap. Unless it is said below, a deep level stays put while those edges move, so its depth changes by that edge's shift.", "No positive state was found to be stable in the gap (though the crossing (+2/0) lies only 0.43 eV inside the valence band).", "At a charge of 0, it has 6 S at 2.52 to 2.60 Å, where Zr had 6 S at 2.54 to 2.60 Å. At a charge of −1, with one unpaired electron, it has 6 S at 2.59 to 2.66 Å, where Zr had 6 S at 2.54 to 2.60 Å. At a charge of −2, it has 6 S at 2.69 to 2.78 Å, where Zr had 6 S at 2.54 to 2.60 Å.", "At a charge of −1 the defect can capture a hole from the valence-band top, which frees 1.24 eV. The atoms then move, by 3.8 amu^½ Å in mass-weighted distance, and give 0.36 eV to phonons, so the emission peaks at 0.87 eV. Of that relaxation, 0.12 eV is the correction for the cell's size, mostly for the ions' polarisation beyond it. The motion and its forces are only those within the cell. By the forces that set off that motion, the phonons' mean energy is 28 meV, and so the Huang–Rhys factor is 13. That makes the band 0.24 eV wide at half its height in the cold, and 0.34 eV at 300 K. The two states' parabolas cross 0.52 eV up, which is the classical barrier to capture without light. Any error in HSE06's gap passes into these energies. Stiff modes rule the phonons' mean energy, so the Huang–Rhys factor is a lower bound. In our tests in GaN, this method's emission peaks were 0.15 to 0.9 eV too low.", "That near the conduction-band bottom, and at so high a charge, (−1/−2) may not lie in the gap at all, given the error of the correction for the cell's size.", "With the Fermi level at the valence-band top, the formation energy is 1.99 eV at a charge of +1. By these runs that charge is never stable, and in a larger cell the defect may not keep it.", "With the Fermi level less than 0.09 eV below the conduction-band bottom its energy is below zero, so it would form until it had pushed the Fermi level back.", "The charge −1 is stable by only 0.04 eV, which is within this method's error, so it may not be stable at all. An electron that might trap itself beside it wasn't sought. Only the nearest neighbours are listed, so longer bonds may be left out."], "on_the_method": {"known_error": "This sort of defect wasn't checked systematically, but donors' levels deeper than 0.1 eV were 0.4 eV from measured ones on average, and anion vacancies' 0.6 eV; formation energies were 0.5 eV off for Schottky and Frenkel pairs, nearly all in halides, and a like calculation of neutral oxygen vacancies was 0.8 eV off."}}, "run_times": {"this_property": ["Our DFT code, r²SCAN single point, 2 runs (20 atoms): 8 s (20 k-points) and 48 s (84 k-points) on 4 vCPUs.", "Our DFT code, r²SCAN single point with band energies (20 atoms, 20 k-points, bands at 93 k-points): 15 s on 16 vCPUs (AMD EPYC).", "Our DFT code, r²SCAN single point with band energies (20 atoms, 20 k-points, bands at 14 k-points): 28 s on 4 vCPUs (Intel Xeon).", "Our DFT code, HSE06 single point with band energies (20 atoms, 32 k-points, bands at 3 k-points): 2.9 min on 32 vCPUs (AMD EPYC).", "Our DFT code, r²SCAN single point with band energies (20 atoms, 48 k-points, bands at 4 k-points): 16 s on 4 vCPUs (AMD EPYC).", "Our DFT code, r²SCAN DFPT Γ-point phonons, permittivity and Born charges with their ground state (20 atoms, 60 k-points, further k-points of its own for the field's response): 2.4 min on 16 vCPUs (AMD EPYC).", "pydefect, finite-size charge corrections, 20 runs: 2 to 3 s each on 4 vCPUs (AMD EPYC), summing to 48 s.", "Its runs, timed or not, include those on the perfect crystal, and any on an element, but not those behind its hull of competing phases."]}}